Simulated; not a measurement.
{"formula": "Cu2Fe2Ge4O13", "space_group": "P2_1/m", "property": "band gap and magnetic moments under pressure", "method": {"name": "r²SCAN+U (U = 2.5 eV on Fe), from cells of slightly less and more volume with the shape and atoms relaxed, at 0 K", "program": "dft", "known_error": "In our tests of r²SCAN on nine mostly stiff crystals without moments, the gap's dE/d ln V was on average 1.0 eV from the measured one and its dE/dP 7 meV per GPa, though a soft crystal's error per GPa can be many times that, and those tests say nothing of a magnet's slopes."}, "notes": ["The remaining notes are on the crystal's structure and ground state.", "r²SCAN binds monovalent Cu in oxides too weakly against divalent Cu and the metal, by about 0.1 eV for each Cu atom in our test against measurement. So it makes Cu₂O unstable against CuO and Cu, though the real one is stable.", "r²SCAN+U can choose the wrong magnetic order, or give one to a crystal that really has none."], "caution": "Some of these results are doubtful; see the notes after them.", "structure": {"cell": {"a": 4.882, "b": 8.542, "c": 12.124, "beta": 96.1}, "sites": [["Cu", "4f", 0.0434, 0.0032, 0.1259], ["Fe", "4f", 0.0474, 0.5617, 0.3759], ["Ge", "2e", 0.3939, 0.25, 0.4882], ["Ge", "2e", 0.5078, 0.25, 0.7608], ["Ge", "2e", 0.598, 0.25, 0.0053], ["Ge", "2e", 0.6655, 0.25, 0.2524], ["O", "2e", 0.2072, 0.25, 0.6684], ["O", "2e", 0.3569, 0.25, 0.8878], ["O", "2e", 0.4305, 0.25, 0.347], ["O", "2e", 0.4376, 0.25, 0.1278], ["O", "2e", 0.7193, 0.25, 0.5651], ["O", "4f", 0.1317, 0.5797, 0.743], ["O", "4f", 0.2005, 0.5815, 0.997], ["O", "4f", 0.2081, 0.0748, 0.4966], ["O", "4f", 0.2839, 0.5836, 0.2471]], "relaxed_in": "r²SCAN+U (U = 2.5 eV on Fe)", "starting_structure": "a measured one from the Crystallography Open Database"}, "values": {"gap_slope_with_pressure_meV_per_GPa": 1.5, "gap_slope_with_log_volume_eV": -0.13, "least_direct_gap_slope_with_log_volume_eV": -0.13, "log_moment_slope_with_log_volume": 0.02, "hydrostatic_bulk_modulus_GPa": 87.1}, "ground_state": {"method": "r²SCAN+U", "program": "dft", "energy_above_hull_meV_per_atom": 35, "band_gap_eV": 1.96, "magnetic_order": "antiferromagnetic"}, "notes_on_the_results": {"notes": ["With 2% less and more volume (steps of 0.02 in ln V), and the shape and atoms relaxed, in the same magnetic order, the pressure changes by +1.78 and −1.71 GPa, which is a bulk modulus of 87.1 GPa. Each 1% of volume changes a by 0.37%, b by 0.55% and c by 0.09%, and the angles too.", "The r²SCAN+U gap changes by +3 meV when squeezed and by −3 meV when stretched, so dE/d ln V is −0.13 eV and dE/dP is 1.5 meV per GPa.", "The gap stays direct, so the least direct gap has nearly the same slope.", "The integral of the spin density's size, which is 0.53 μB per atom, changes by −0.04% when squeezed and by +0.04% when stretched, so d ln m/d ln V is 0.02.", "A slope of under 1 eV in the volume is within the method's error, so even its sign is unsure.", "The remaining notes are on the crystal's structure and ground state.", "The crystal has moments on Cu, which has no U, and in our tests on such compounds the gap in r²SCAN+U was typically a third of HSE06's."]}, "run_times": {"this_property": ["r²SCAN+U relaxation in a fixed cell, 7 runs (84 atoms, 48 k-points, spin-polarised): from 2.9 min (5 steps) to 9.4 min (6 steps) on 16 vCPUs, summing to 34 min.", "r²SCAN+U single point with band energies, 3 runs (84 atoms, 48 k-points, bands at 34 k-points, spin-polarised): 2.2 to 2.7 min each on 16 vCPUs (AMD EPYC), summing to 7.4 min.", "Together these used 11 vCPU-hours."]}}